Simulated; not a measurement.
{"formula": "Ag3(AsF6)Br2", "space_group": "C2/m", "property": "electric field gradients and quadrupole couplings", "method": {"name": "r²SCAN", "program": "dft", "known_error": "In our tests on 74 crystals, 83 quadrupole couplings of various elements lay typically 10% from the measured ones, and within 25% four times in five, though small ones can be far off."}, "notes": ["The gradients are for atoms at rest. Vzz is the tensor's principal value of largest size. A coupling is the size of eQVzz/h, for the isotope's tabulated quadrupole moment Q (Stone, IAEA, INDC(NDS)-0833, 2021). A site's number counts its element's sites in the structure's order.", "The remaining notes are on the crystal's structure and ground state.", "r²SCAN puts Cu's and Ag's filled d levels too high, so such a compound's gap is typically 1 to 2 eV too narrow, and can close."], "structure": {"cell": {"a": 13.595, "b": 6.876, "c": 4.649, "beta": 92.23}, "sites": [["Ag", "2a", 0, 0, 0], ["Ag", "4f", 0.25, 0.25, 0.5], ["As", "2d", 0, 0.5, 0.5], ["Br", "4i", 0.1885, 0, 0.1174], ["F", "4i", 0.4005, 0, 0.7239], ["F", "8j", 0.058, 0.3195, 0.7092]], "relaxed_in": "r²SCAN", "starting_structure": "a calculated one from the Alexandria database"}, "values": {"sites": {"Ag1": {"Vzz_1e21_V_per_m2": -11.5, "asymmetry": 0.54}, "Ag2": {"Vzz_1e21_V_per_m2": -12.2, "asymmetry": 0.27}, "As": {"Vzz_1e21_V_per_m2": -0.98, "asymmetry": 0.71, "isotope": "75As", "quadrupole_coupling_size_MHz": 7.37, "highest_NQR_line_MHz": 3.98}, "Br": {"Vzz_1e21_V_per_m2": 15.5, "asymmetry": 0.32, "Vzz_axis": "at 44° to its shortest bond (to Ag)", "isotope": "79Br", "quadrupole_coupling_size_MHz": 116, "highest_NQR_line_MHz": 59.0}, "F1": {"Vzz_1e21_V_per_m2": 19.3, "asymmetry": 0.01}, "F2": {"Vzz_1e21_V_per_m2": 19.4, "asymmetry": 0.1}}}, "ground_state": {"method": "r²SCAN", "program": "dft", "energy_above_hull_meV_per_atom": 0, "magnetic_order": "none"}, "notes_on_the_results": {"notes": ["By Löwdin's projections, Br's p orbital along the axis of Vzz holds 1.76 electrons, and the two across it 1.86 each on average. These counts move charge from anions to cations, so they compare only between sites with like neighbours, and to about 0.03 electron. In our tests an imbalance of under 0.2 electron followed the gradient poorly."]}, "run_times": {"this_property": ["r²SCAN single point with electric field gradients (12 atoms, 192 k-points): 15 s on 4 vCPUs (AMD EPYC).", "r²SCAN single point (12 atoms, 192 k-points): 39 s on 4 vCPUs (Intel Xeon).", "Together these used 3.6 vCPU-minutes."]}}